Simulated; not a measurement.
{"series": "CH3C(CH3)NCHCH* → CH3CCH3* + CHCHN*, on the clean faces of conductors", "what_changes": "the face", "about": "These values are gathered from the members' own records, and the series may have further members that aren't given here. A pair of members is compared in the methods that have both. The methods disagree on it if two put it in opposite orders, each by more than any stated margin, and it's otherwise too close to tell if one is within that margin. Signs are counted likewise. A percentage is null where the mean size is within the margin. Agreement between methods doesn't show that they're right.", "quantities": [{"quantity": "the reaction's energy, in eV", "methods_and_checks": ["Plane-wave PAW DFT. rev-vdW-DF2 made the structures and vibrations, from starts that learned potentials proposed, and r²SCAN+rVV10, optB88-vdW and RPBE are single points on those structures. optB88-vdW is close kin to rev-vdW-DF2, so their agreement shows little, and RPBE has no dispersion, so it binds large fragments too weakly. A star marks what is adsorbed. Each fragment is alone in its cell on a clean face, where a film that grows is crowded and rough. Energies are electronic, with no zero-point energy unless they say so. Against 9 binding energies of H, O and small molecules on Ru, Rh and Ir, derived from measurements, the mean absolute error was 0.33 eV (29% of the mean size) in rev-vdW-DF2, 0.49 (43%) in r²SCAN+rVV10, 0.33 (29%) in optB88-vdW and 0.29 (25%) in RPBE. In rev-vdW-DF2, all of them were too strong. RPBE's error is mostly that of NH₃ and two alkanes, which it binds too weakly or not at all. In rev-vdW-DF2, 7 differences between them of over 0.2 eV (0.61 on average) were 25% off, and 100% had the right sign. So rev-vdW-DF2 missed our pass mark (0.2 eV and 25%, with differences under 50% off and 85% right in sign). Trends between faces are barely tested. No measured case had a halogen, a precursor or a large ligand, or was on Mo or a compound."], "members": [{"member": "NiAl(100)", "rev-vdW-DF2": -0.75, "r²SCAN+rVV10": -0.83, "optB88-vdW": -0.85, "RPBE": -0.65}, {"member": "NiSi₂(111)", "rev-vdW-DF2": 0.37, "r²SCAN+rVV10": 0.42, "optB88-vdW": 0.31, "RPBE": 0.18}], "agreement": {"margin": 0.05, "all methods but RPBE": {"on_each_member's_sign": {"agree": 2, "disagree": 0}, "on_each_pair's_order": {"agree": 1, "disagree": 0}}, "all methods": {"on_each_member's_sign": {"agree": 2, "disagree": 0}, "on_each_pair's_order": {"agree": 1, "disagree": 0}}, "r²SCAN+rVV10 against rev-vdW-DF2": {"on_each_member's_sign": {"agree": 2, "disagree": 0}, "on_each_pair's_order": {"agree": 1, "disagree": 0}, "mean_difference": -0.015, "mean_absolute_difference_as_percent_of_the_mean_size": 11.6, "mean_absolute_difference_in_changes_between_members_as_percent_of_their_mean_size": 11.6}, "optB88-vdW against rev-vdW-DF2": {"on_each_member's_sign": {"agree": 2, "disagree": 0}, "on_each_pair's_order": {"agree": 1, "disagree": 0}, "mean_difference": -0.08, "mean_absolute_difference_as_percent_of_the_mean_size": 14.3, "mean_absolute_difference_in_changes_between_members_as_percent_of_their_mean_size": 3.6}, "RPBE against rev-vdW-DF2": {"on_each_member's_sign": {"agree": 2, "disagree": 0}, "on_each_pair's_order": {"agree": 1, "disagree": 0}, "mean_difference": -0.045, "mean_absolute_difference_as_percent_of_the_mean_size": 25.9, "mean_absolute_difference_in_changes_between_members_as_percent_of_their_mean_size": 25.9}}}, {"quantity": "the barrier, as the rise from the reactants to the highest of them, the top and the products, in eV", "methods_and_checks": ["Plane-wave PAW DFT. rev-vdW-DF2 made the structures and vibrations, from starts that learned potentials proposed, and r²SCAN+rVV10, optB88-vdW and RPBE are single points on those structures. optB88-vdW is close kin to rev-vdW-DF2, so their agreement shows little, and RPBE has no dispersion, so it binds large fragments too weakly. A star marks what is adsorbed. Each fragment is alone in its cell on a clean face, where a film that grows is crowded and rough. Energies are electronic, with no zero-point energy unless they say so. Against 15 barriers of small molecules on Ru, Rh, Ir and NiAl, derived from measurements (three are those of functionals that match molecular beams, one of them RPBE), the mean absolute error was 0.41 eV (46% of the mean size) in rev-vdW-DF2, 0.50 (55%) in r²SCAN+rVV10, 0.35 (39%) in optB88-vdW and 0.16 (18%) in RPBE. On average rev-vdW-DF2 put the 7 from the gas 0.56 eV (77%) too low, the 5 splittings on the surface 0.29 eV (31%) too low and the 3 recombinations 0.28 eV (22%) too high. In rev-vdW-DF2, 29 differences between them of over 0.2 eV (0.87 on average) were 58% off, and 86% had the right sign. So rev-vdW-DF2 missed our pass mark (0.2 eV and 25%, with differences under 50% off and 85% right in sign). RPBE met it. Trends between faces are barely tested. No measured case had a halogen, a precursor or a large ligand, or was on Mo or a silicide."], "members": [{"member": "NiAl(100)", "rev-vdW-DF2": 0.82, "r²SCAN+rVV10": 0.84, "optB88-vdW": 0.75, "RPBE": 1.02}, {"member": "NiSi₂(111)", "rev-vdW-DF2": 0.67, "r²SCAN+rVV10": 0.68, "optB88-vdW": 0.61, "RPBE": 0.54}], "agreement": {"margin": 0.05, "all methods but RPBE": {"on_each_member's_sign": {"agree": 2, "disagree": 0}, "on_each_pair's_order": {"agree": 1, "disagree": 0}}, "all methods": {"on_each_member's_sign": {"agree": 2, "disagree": 0}, "on_each_pair's_order": {"agree": 1, "disagree": 0}}, "r²SCAN+rVV10 against rev-vdW-DF2": {"on_each_member's_sign": {"agree": 2, "disagree": 0}, "on_each_pair's_order": {"agree": 1, "disagree": 0}, "mean_difference": 0.015, "mean_absolute_difference_as_percent_of_the_mean_size": 2.0, "mean_absolute_difference_in_changes_between_members_as_percent_of_their_mean_size": 6.7}, "optB88-vdW against rev-vdW-DF2": {"on_each_member's_sign": {"agree": 2, "disagree": 0}, "on_each_pair's_order": {"agree": 1, "disagree": 0}, "mean_difference": -0.065, "mean_absolute_difference_as_percent_of_the_mean_size": 8.7, "mean_absolute_difference_in_changes_between_members_as_percent_of_their_mean_size": 6.7}, "RPBE against rev-vdW-DF2": {"on_each_member's_sign": {"agree": 2, "disagree": 0}, "on_each_pair's_order": {"agree": 1, "disagree": 0}, "mean_difference": 0.035, "mean_absolute_difference_as_percent_of_the_mean_size": 22.1, "mean_absolute_difference_in_changes_between_members_as_percent_of_their_mean_size": 220.0}}}]}